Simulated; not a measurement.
{"formula": "V3Ni2Pd2As4", "space_group": "Pm", "property": "Bader charges", "method": {"name": "r²SCAN, with Bader's analysis of the density", "program": "our DFT code", "known_error": "In our tests on over 100 crystals, our DFT code's and VASP's mean charges of an element differed by 0.01 e in the median, and by about 0.3 e at most, in perchlorates, where our DFT code's match a calculation with all the electrons."}, "notes": ["Sites are numbered by element in the order of the structure's list, and are given only where an element's atoms differ by 0.05 e or more.", "A Bader charge is not an oxidation state: in a salt it's usually smaller, and in an alloy it also counts how the atoms share the space.", "Our own script averages the atoms' charges, and gives any maximum of the density on a bond between two like atoms of a non-metal or metalloid to those atoms.", "Electrons between the atoms, as in an electride, count as an atom's unless the density has a maximum there.", "The remaining notes are on the crystal's structure and ground state.", "r²SCAN can give a metal moments that are too large, or that the real one lacks, and can choose the wrong order."], "caution": "The crystal's structure or ground state is in some doubt; see the notes after the results.", "values": {"mean_charges_e": {"V": 1.17, "Ni": -0.12, "Pd": -0.41, "As": -0.61}, "charges_of_unlike_sites_e": {"Pd1": -0.35, "Pd2": -0.47, "As1": -0.54, "As2": -0.53, "As3": -0.59, "As4": -0.8}, "mean_basin_volumes_Å3": {"V": 10.8, "Ni": 12.1, "Pd": 17.3, "As": 19.0}}, "structure": {"cell": {"a": 6.172, "b": 3.789, "c": 7.154, "beta": 90.04}, "sites": [["V", "1a", 0, 0, 0], ["V", "1a", 0.4942, 0, 0.1351], ["V", "1b", 0.562, 0.5, 0.5097], ["Ni", "1a", 0.4025, 0, 0.7695], ["Ni", "1b", 0.6526, 0.5, 0.88], ["Pd", "1a", 0.8831, 0, 0.3904], ["Pd", "1b", 0.1894, 0.5, 0.2535], ["As", "1a", 0.2851, 0, 0.4634], ["As", "1a", 0.7826, 0, 0.716], ["As", "1b", 0.2656, 0.5, 0.9133], ["As", "1b", 0.7729, 0.5, 0.1835]], "relaxed_in": "r²SCAN", "starting_structure": "a calculated one from the Open Quantum Materials Database"}, "ground_state": {"method": "r²SCAN", "program": "our DFT code", "energy_above_hull_meV_per_atom": 46, "magnetic_order": "ferrimagnetic", "kind_of_order_is_decided_in_this_method": false}, "notes_on_the_results": {"notes": ["The remaining notes are on the crystal's structure and ground state.", "The magnetic order is undecided, since the lowest states are too close to rank with confidence."]}, "run_times": {"this_property": ["Our DFT code, r²SCAN single point with Bader charges (11 atoms, 512 k-points, spin-polarised): 90 s on 16 vCPUs (AMD EPYC)."]}}